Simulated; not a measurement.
{"formula": "RbBaBr3", "space_group": "Pnma", "property": "relaxed structure and formation energy", "method": {"name": "r²SCAN+rVV10", "program": "dft"}, "notes": ["A learned potential took the relaxation's first steps, and DFT finished it. No distortion of lower symmetry was looked for, except any that an order of spins or orbitals brings, so the crystal may be unstable against one.", "The hull is built from a list of measured and predicted phases of these elements, in the same method. Most of those were relaxed by a learned potential and then loosely by DFT, which in a few left the potential's cell as it was.", "A label such as Br1 counts that element's sites, in the structure's order.", "The formation energy is relative to bcc Rb, bcc Ba and solid Br₂.", "Our list of phases has no other structure of this formula, so none was compared.", "The gap of a halide in r²SCAN+rVV10 is typically 25 to 35% too narrow, by our tests."], "structure": {"cell": {"a": 8.487, "b": 4.874, "c": 18.001}, "sites": [["Rb", "4c", 0.1315, 0.25, 0.2033], ["Ba", "4c", 0.263, 0.25, 0.9527], ["Br", "4c", 0.0071, 0.25, 0.4018], ["Br", "4c", 0.1572, 0.25, 0.7842], ["Br", "4c", 0.367, 0.25, 0.5553]], "relaxed_in": "r²SCAN+rVV10", "before_relaxation": {"source": "a calculated one from the Alexandria database", "space_group": "Pnma", "cell": {"a": 8.704, "b": 4.941, "c": 18.842}, "sites": [["Rb", "4c", 0.1326, 0.25, 0.2056], ["Ba", "4c", 0.2608, 0.25, 0.956], ["Br", "4c", 0.0128, 0.25, 0.4072], ["Br", "4c", 0.1628, 0.25, 0.7908], ["Br", "4c", 0.3697, 0.25, 0.5556]]}}, "values": {"formation_energy_eV_per_atom": -2.31, "energy_above_hull_meV_per_atom": 20, "cohesive_energy_eV_per_atom": 3.81, "band_gap_eV": 4.82, "gap_is_direct": true, "least_direct_gap_eV": 4.82, "density_g_per_cm3": 4.13, "volume_Å3_per_atom": 37.23, "magnetic_order": "none", "dimensions_of_bonding": 3, "is_polar": false, "nearest_neighbours_Å": {"Ba–Br": 3.16, "Rb–Br": 3.36}, "neighbours": {"Rb": "8 Br at 3.36 to 3.73 Å", "Ba": "7 Br at 3.16 to 3.36 Å", "Br1": "3 Ba (2 at 3.25 and 1 at 3.34 Å) and 2 Rb at 3.71 and 3.73 Å", "Br2": "1 Ba at 3.16 Å and 4 Rb (2 at 3.36 and 2 at 3.46 Å)", "Br3": "3 Ba (2 at 3.25 and 1 at 3.36 Å) and 2 Rb at 3.61 Å"}, "lowest_mixture_of_other_formulas": [{"formula": "RbBa2Br5", "space_group": "P2_1/c", "share_of_atoms": 0.533, "formation_energy_eV_per_atom": -2.416, "structure_is_from": "the Materials Project"}, {"formula": "Rb2BaBr4", "space_group": "I-42d", "share_of_atoms": 0.467, "formation_energy_eV_per_atom": -2.233, "structure_is_from": "the Materials Project"}], "energy_above_that_mixture_meV_per_atom": 20}, "notes_on_the_results": {"notes": ["Through its 7 Br, Ba shares edges with 6 Ba. That count leaves out Rb.", "No moments survive from a start with parallel spins.", "The band gap is direct, at Γ."], "on_the_method": {"known_error": "On compounds with a large volume per atom in our tests, it missed measured formation enthalpies by 0.06 eV per atom and volumes by 1.7% on average. Its competing phases and elements may have used any of our builds. Put on one zero, their energies agreed within 0.13 meV per atom in nine of ten, but about one magnetic run in fifty ended in another state."}}, "run_times": {"relaxation_and_ground_state": ["The learned potential PET-MAD, first guess at the structure, which DFT may not use (20 atoms): 16 s on 4 vCPUs (AMD EPYC).", "r²SCAN+rVV10 single point (20 atoms, 12 k-points, spin-polarised): 27 s on 4 vCPUs (Intel Xeon).", "r²SCAN+rVV10 relaxation, 2 runs (20 atoms): 8 s (48 k-points, 2 steps) and 9 s (12 k-points, 6 steps) on 16 vCPUs (AMD EPYC).", "r²SCAN+rVV10 single point with band energies (20 atoms, 12 k-points, bands at 32 k-points): 19 s on 16 vCPUs (Intel Xeon).", "r²SCAN+rVV10 single point with band energies (20 atoms, 12 k-points, bands at 4 k-points): 20 s on 4 vCPUs (Intel Xeon).", "Together these used 14 vCPU-minutes."]}}